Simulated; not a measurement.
{"formula": "YbNi3Ga2", "space_group": "P6/mmm", "property": "magnetic ground state among collinear orders", "method": {"name": "r²SCAN", "program": "dft", "known_error": "On compounds of Ce, Yb and the actinides in our tests, it told rightly whether a magnet has a net moment or is an antiferromagnet in 29 of 41, and gave moments to 30 of 43 that have no magnetic order. Its competing phases and elements may have used any of our builds. Put on one zero, their energies agreed within 0.13 meV per atom in nine of ten, but about one magnetic run in fifty ended in another state."}, "notes": ["The moments are spins alone, and a site's is that within a sphere whose radius is about 0.4 of its atom's shortest bond.", "A label such as Yb1 counts that element's sites, in the structure's order.", "The values with spin–orbit coupling rest on a further run, with no atom moved and the spins started along c. All the others leave it out.", "r²SCAN binds trivalent Yb too weakly, by about 0.6 eV for each Yb atom beyond its usual error, and divalent YbCl₂ by 0.4, in our tests against measurement. It also puts Yb's filled 4f levels too high, which narrows the gap of a compound of divalent Yb or closes it."], "caution": "Some of these results are doubtful; see the notes after them.", "structure": {"cell": {"a": 8.888, "c": 3.841}, "sites": [["Yb", "1a", 0, 0, 0], ["Yb", "2d", "1/3", "2/3", 0.5], ["Ni", "3f", 0.5, 0, 0], ["Ni", "6l", 0.1791, 0.3582, 0], ["Ga", "6k", 0.32, 0, 0.5]], "relaxed_in": "r²SCAN", "starting_structure": "a calculated one from the Materials Project"}, "values": {"magnetic_order": "ferromagnetic", "kind_of_order_is_decided_in_this_method": false, "net_moment_μB_per_formula_unit": 0.23, "magnetisation_T": 0.031, "site_moments_μB": {"Yb1": 0.22, "Yb2": 0.23}, "spin_polarisation_at_fermi_level_percent": -57, "with_spin_orbit": {"sizes_of_spin_moments_μB": {"Yb": 0.16}, "net_spin_moment_μB_per_formula_unit": 0.15}, "without_it_on_the_same_k_points": {"sizes_of_spin_moments_μB": {"Yb": 0.22}, "net_spin_moment_μB_per_formula_unit": 0.22}, "list_of_orders": [{"order": "spins opposed in all of the Yb1–Yb1 pairs at 3.85 Å, 1/3 of the Yb2–Yb2 pairs at 5.13 Å and half of the Yb1–Yb2 pairs at 5.48 Å", "energy_meV_per_magnetic_atom": -1.4}, {"order": "spins opposed in all of the Yb1–Yb1 pairs at 3.85 Å, all of the Yb2–Yb2 pairs at 5.13 Å and half of the Yb1–Yb2 pairs at 5.48 Å", "energy_meV_per_magnetic_atom": -1.2}, {"order": "spins opposed in none of the Yb1–Yb1 pairs at 3.85 Å, 2/3 of the Yb2–Yb2 pairs at 5.13 Å and 2/3 of the Yb1–Yb2 pairs at 5.48 Å", "energy_meV_per_magnetic_atom": -0.5}, {"order": "parallel spins", "energy_meV_per_magnetic_atom": 0}]}, "ground_state": {"method": "r²SCAN", "program": "dft", "energy_above_hull_meV_per_atom": 0}, "notes_on_the_results": {"notes": ["By their coarse meshes of k-points, the list's energies can be several meV off.", "The polarisation is averaged over about 0.1 eV, and is negative since it favours the minority spin.", "Two compounds that might be among its lowest competing phases, Yb₂Ni₁₄Ga₃ (structure by analogy, space group P6_3/mmc, with 38 atoms in its primitive cell) and Yb₂Ni₅Ga₅ (structure by analogy, space group Pm, with 36 atoms in its primitive cell), went uncalculated, so the energy above the hull may be too low.", "The magnetic order is undecided, since the lowest states are too close to rank with confidence. The values are for one of them. DFT often gives a metal weak moments that the real one lacks, so this one's may not be real.", "This is the lowest state found from ten collinear starts. The list's distances and energies, per Yb, are from rougher runs with fewer k-points, on the structure relaxed from parallel spins. With the two compared states relaxed and with the full k-points, the best other state lies 0.3 meV per Yb higher. The list leaves out further states, from −0.5 up.", "Spin–orbit coupling takes the ground state's density of states at the Fermi level from 0.90 to 1.47 per eV per atom. So large a change may come from a sharp peak, and is then unreliable."]}}